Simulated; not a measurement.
{"property": "XPS core-level shifts at a defect", "host": "cubic BN", "formula": "BN", "space_group": "F-43m", "defect": "Si on a site of B", "symbol": "Si_B(+1)", "charge": 1, "series": ["Core-level shifts of the host's atoms around a guest on a site of B in cubic BN"], "method": "Every value is calculated by DFT, and not measured, in the plane-wave PAW program VASP 6.6.1. The cell has 216 sites, on a lattice from r²SCAN in our DFT code, with one mean-value k-point, a cutoff of 410 eV and the PAW files B_GW, N and Si_GW. The start is the lowest state of this charge in an earlier search of many sites, shapes and spins, in r²SCAN and HSE06. Its relaxation is in the meta-GGA r²SCAN, as a closed shell. That state's bonds, charges and core levels are used to choose at most three atoms, within 5.5 Å of the defect. On that structure, r²SCAN, the screened hybrid HSE06 and the GGA PBEsol give each one's binding energy as the difference of two total energies (ΔSCF), without and with a whole core hole. Its electron leaves the cell, the valence electrons relax, and the atoms and the other core electrons are held. The hole has no spin, and there is no spin–orbit coupling. Such an energy holds a constant of the PAW file, so only its shift is given, from a reference in the same supercell. Our own code aligns each cell with the perfect one by its far atoms' core levels, and takes out the potential of a charged defect's images, as Kumagai and Oba's point charges (Phys. Rev. B 89, 195205) in the crystal's calculated static permittivity. Bader charges are from critic2, with the smooth valence density summed in the whole density's basins, so they can differ from all-electron ones. The warm-ups start from neutral atoms' density, which in a charged cell draws a harmless warning from VASP's mixer (BRMIX).", "definitions": "A positive shift is to a higher binding energy. It's that between two peaks of one sample, with one Fermi level, in the limit of few defects. A defect that moves the Fermi level also moves all the peaks together, which isn't counted. A charged defect's own potential is counted, with no screening by free carriers or by a nearby defect of the other sign. The initial-state part is from the Kohn–Sham core level in the ground state, and the screening part is the rest, which is negative where the electrons screen the hole better than at the reference. The final state is the one that an SCF with a closed shell reached, and there are no satellites, widths or intensities. Few atoms lie beside a dilute defect, so a shift doesn't show that its peak could be seen. A small v is a vacancy.", "lab_check": "This method missed its lab check, whose mark was a mean miss of 25%. On 36 shifts of a host's atom with one or two known bonds changed, r²SCAN's mean miss was 0.63 eV, or 56% of the measured shifts' mean size (59% in HSE06 and 52% in PBEsol). Of the 34 that were measured at 0.3 eV or more, it gave 33 the right sign and 1 almost no shift, but it gave the smaller shift of Si–H in silicon the wrong sign. All are lines of O, C, Si, Ge or As, so no metal's line was checked, and none was measured at a lone defect in a bulk crystal. They are of the same bond at a surface, at an interface or in a film, where its strain, screening and charge differ. Our shift was too large in 13 of the 14 where our defect was charged (mostly O–H), and too small in 15 of the 22 where it was neutral. On 6 shifts between two forms of a guest, mostly in heavily doped or implanted samples, r²SCAN's mean miss was 2.55 eV (89%), with every sign right. Most of that miss is from two shifts in SiO₂ between forms of opposite charge, which it made about 2.5 times too large.", "known_error": "In our tests in r²SCAN, a cell about twice as large moved 35 shifts at 16 charged defects by a mean 0.02 eV (1.5% of their mean size) and at most 0.08, and 12 shifts at 6 neutral ones by a mean 0.04 eV (6%) and at most 0.15, at a deep defect in silicon. A cutoff of 600 eV with harder PAW files for the light elements moved 20 shifts by a mean 0.01 eV (0.7%). Like atoms' core levels in the perfect cells differ by up to 0.04 eV, and mostly by under 0.01, so a shift of under 0.1 eV means little. Searching 61 defects again, with three times the random moves, found a lower state at 7 of their 183 stable charges (4%).", "notes": ["Si's own line isn't given, as this defect is the reference for Si's other forms in this crystal.", "In our test on one pair of gas molecules, the frozen core of this PAW file for B made the B 1s shift 7% larger than all-electron ΔSCF's in PySCF."], "lines": [{"line": "N 1s", "atom": "N5", "which": "the N whose bonds the defect changes most, or one of several such, which is on or near a site of its own, 1.7 Å from the nearest part of the defect", "neighbours_in_r²SCAN": "3 B at 1.57 Å and 1 Si at 1.68 Å", "Bader_charge_in_r²SCAN_e": -2.25, "against": "the line of N in the perfect crystal", "shift_eV": {"r²SCAN": 1.03, "HSE06": 1.03, "PBEsol": 1.0}, "agreement_between_methods": "The three methods agree on the sign. They span 0.03 eV, or 3% of their mean size.", "parts_in_r²SCAN_eV": {"initial_state": 1.0, "screening": 0.03}, "alignment_and_images_included_in_r²SCAN_eV": 0.61, "reference_sites_in_r²SCAN": [{"neighbours": "4 B at 1.56 Å", "Bader_charge_e": -2.19}]}, {"line": "B 1s", "atom": "B16", "which": "of the B at and around the defect, the one with the largest initial-state shift, which is on or near a site of its own, 2.6 Å from the nearest part of the defect", "neighbours_in_r²SCAN": "4 N at 1.54 to 1.57 Å", "Bader_charge_in_r²SCAN_e": 2.2, "against": "the line of B in the perfect crystal", "shift_eV": {"r²SCAN": 0.85, "HSE06": 0.86, "PBEsol": 0.84}, "agreement_between_methods": "The three methods agree on the sign. They span 0.02 eV, or 2% of their mean size.", "parts_in_r²SCAN_eV": {"initial_state": 0.84, "screening": 0.01}, "alignment_and_images_included_in_r²SCAN_eV": 0.59, "reference_sites_in_r²SCAN": [{"neighbours": "4 N at 1.56 Å", "Bader_charge_e": 2.19}]}], "structure_in_r²SCAN": {"shape": "One Si lies on a 4-fold site of B, with 4 N at 1.68 Å.", "largest_force_eV_per_Å": 0.02, "triplet_above_the_closed_shell_at_this_structure_and_k_point_eV": 5.51, "nearest_and_most_shifted_atoms": {"columns": "atom, x, y and z (Å from the defect's middle), Bader charge (e), and initial-state shift (eV; B 1s and N 1s) from its own site in the perfect crystal, or for one of the defect's own atoms from its reference", "rows": ["Si1 0.000 0.000 0.000 +3.08 –", "N2 0.971 -0.970 -0.970 -2.25 +0.99", "N3 0.970 0.971 0.971 -2.25 +0.99", "N4 -0.970 0.971 -0.970 -2.25 +0.99", "N5 -0.971 -0.971 0.971 -2.25 +1.00", "B6 1.844 -1.844 0.003 +2.20 +0.84", "B7 -1.844 -0.003 -1.844 +2.20 +0.84", "B8 -0.003 -1.844 -1.844 +2.20 +0.84", "B9 0.003 -1.844 1.844 +2.20 +0.84", "B10 -0.003 1.845 1.844 +2.20 +0.84", "B11 1.844 -0.003 1.844 +2.20 +0.84", "B12 -1.844 -1.844 -0.003 +2.20 +0.84", "B13 -1.844 1.845 0.003 +2.20 +0.84", "B14 1.845 1.845 -0.003 +2.20 +0.84", "B15 -1.844 0.003 1.845 +2.20 +0.84", "B16 0.003 1.845 -1.844 +2.20 +0.84", "B17 1.845 0.003 -1.844 +2.20 +0.84"]}, "primitive_cell_Å": ["1.8049 -1.8049 0.0000", "-1.8049 0.0000 -1.8049", "1.8049 1.8049 0.0000"], "supercell_matrix": [[-3, 0, 3], [-3, 0, -3], [-3, -6, -3]], "nearest_image_Å": 10.8}, "run_times": ["r²SCAN relaxation in VASP, with core levels and a triplet's single point (216 atoms): 377 s on 16 vCPUs (Intel Xeon).", "r²SCAN relaxation of the perfect cell in VASP, with core levels (216 atoms): 154 s on 16 vCPUs (AMD EPYC).", "r²SCAN single point in VASP, and its Bader charges in critic2, 2 runs (216 atoms): 168 to 182 s each on 16 vCPUs (AMD EPYC).", "r²SCAN single points without a core hole and with each, in VASP, from a semilocal warm-up, 3 runs (216 atoms): 161 to 462 s each on 16 vCPUs (AMD EPYC).", "HSE06 single point without a core hole, in VASP, from a semilocal warm-up, 2 runs (216 atoms): 555 to 667 s each on 16 vCPUs (AMD EPYC, Intel Xeon).", "HSE06 single point with a core hole, in VASP, from a semilocal warm-up, 4 runs (216 atoms): 319 to 588 s each on 16 vCPUs (AMD EPYC, Intel Xeon).", "PBEsol single points without a core hole and with each, in VASP, from a semilocal warm-up, 3 runs (216 atoms): 101 to 190 s each on 16 vCPUs (AMD EPYC, Intel Xeon).", "PBEsol single point without a core hole, in VASP, from a semilocal warm-up (216 atoms): 150 s on 16 vCPUs (AMD EPYC)."]}